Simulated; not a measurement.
{"formula": "Cs2RhBr2Cl4", "space_group": "I4/mmm", "property": "relaxed structure and formation energy", "method": {"name": "r²SCAN+rVV10", "program": "dft"}, "notes": ["A learned potential took the relaxation's first steps, and DFT finished it. No distortion of lower symmetry was looked for, except any that an order of spins or orbitals brings, so the crystal may be unstable against one.", "The hull is built from a list of measured and predicted phases of these elements, in the same method. Most of those were relaxed by a learned potential and then loosely by DFT, which in a few left the potential's cell as it was.", "In our tests the cohesive energies of 22 transition metals missed by 0.4 eV per atom on average, and a compound carries its elements' errors in proportion.", "The states at the Fermi level are averaged over about 0.1 eV.", "The formation energy is relative to bcc Cs, fcc Rh, solid Br₂ and Cl₂ molecules.", "Our list of phases has no other structure of this formula, so none was compared.", "Without a U, r²SCAN+rVV10 can turn an insulating oxide or halide with moments into a metal.", "The calculation leaves out spin–orbit coupling, which is strong on Rh, and can change or remove the moments, and with them the order and any gap.", "r²SCAN+rVV10 can give a metal moments that are too large, or that the real one lacks, and can choose the wrong order."], "caution": "Some of these results are doubtful; see the notes after them.", "structure": {"cell": {"a": 7.455, "c": 9.561}, "sites": [["Cs", "4d", 0, 0.5, 0.25], ["Rh", "2a", 0, 0, 0], ["Br", "4e", 0, 0, 0.2575], ["Cl", "8h", 0.2224, 0.2224, 0]], "relaxed_in": "r²SCAN+rVV10", "before_relaxation": {"source": "a calculated one from the Alexandria database", "space_group": "I4/mmm", "cell": {"a": 7.686, "c": 10.175}, "sites": [["Cs", "4d", 0, 0.5, 0.25], ["Rh", "2a", 0, 0, 0], ["Br", "4e", 0, 0, 0.2453], ["Cl", "8h", 0.217, 0.217, 0]]}}, "values": {"formation_energy_eV_per_atom": -1.446, "energy_above_hull_meV_per_atom": 25, "cohesive_energy_eV_per_atom": 3.18, "band_gap_eV": 0.0, "states_at_fermi_level_per_eV_per_atom": 0.64, "unenhanced_sommerfeld_coefficient_mJ_per_K2_per_mol_of_atoms": 1.51, "density_g_per_cm3": 4.19, "volume_Å3_per_atom": 29.52, "magnetic_order": "ferromagnetic", "kind_of_order_is_decided_in_this_method": false, "net_moment_μB_per_formula_unit": 1.0, "dimensions_of_bonding": 3, "is_polar": false, "nearest_neighbours_Å": {"Rh–Cl": 2.34, "Rh–Br": 2.46, "Cs–Cl": 3.57}, "neighbours": {"Cs": "8 Cl at 3.57 Å and 4 Br at 3.73 Å [CsCl₈Br₄ cuboctahedron]", "Rh": "4 Cl at 2.34 Å and 2 Br at 2.46 Å [RhCl₄Br₂ octahedron]", "Br": "1 Rh at 2.46 Å and 4 Cs at 3.73 Å", "Cl": "1 Rh at 2.34 Å and 4 Cs at 3.57 Å"}, "lowest_mixture_of_other_formulas": [{"formula": "Cs3Rh2Cl9", "space_group": "P6_3/mmc", "share_of_atoms": 0.691, "formation_energy_eV_per_atom": -1.616, "structure_is_from": "Alexandria"}, {"formula": "CsBr3", "space_group": "Pnma", "share_of_atoms": 0.222, "formation_energy_eV_per_atom": -1.102, "structure_is_from": "the Materials Project"}, {"formula": "Cs3Rh2Br9", "space_group": "P6_3/mmc", "share_of_atoms": 0.086, "formation_energy_eV_per_atom": -1.253, "structure_is_from": "Alexandria"}], "energy_above_that_mixture_meV_per_atom": 25}, "notes_on_the_results": {"notes": ["Another state ties with parallel spins, which are shown by convention.", "The magnetic order is undecided, since the lowest states are too close to rank with confidence.", "A distortion to a lower symmetry strains the crystal by up to 0.7% and shifts atoms by up to 0.01 Å, which is averaged out in the structure that is given."], "on_the_method": {"known_error": "On compounds with a large volume per atom in our tests, it missed measured formation enthalpies by 0.06 eV per atom and volumes by 1.7% on average. Its competing phases and elements may have used any of our builds. Put on one zero, their energies agreed within 0.13 meV per atom in nine of ten, but about one magnetic run in fifty ended in another state."}}, "run_times": {"relaxation_and_ground_state": ["The learned potential PET-MAD, first guess at the structure, which DFT may not use (9 atoms): 16 s on 4 vCPUs (Intel Xeon).", "r²SCAN+rVV10 single point, 10 runs: from 10 s (9 atoms, 5×5×5 k-mesh, light settings) to 35 s (18 atoms, 3×3×3 k-mesh, spin-polarised) on 4 vCPUs (Intel Xeon), summing to 2.9 min.", "r²SCAN+rVV10 single point, 11 runs (spin-polarised): from 5 s (18 atoms, 64 k-points, light settings) to 42 s (36 atoms, 64 k-points, light settings) on 16 vCPUs, summing to 2.9 min.", "r²SCAN+rVV10 relaxation, 6 runs (spin-polarised): from 11 s (9 atoms, 144 k-points, 7 steps) to 47 s (18 atoms, 72 k-points, 6 steps) on 16 vCPUs, summing to 2.2 min.", "r²SCAN+rVV10 single point (18 atoms, 64 k-points, spin-polarised, light settings): 17 s on 16 vCPUs (Intel Xeon).", "r²SCAN+rVV10 single point with band energies, 2 runs (9 atoms, 7×7×7 k-mesh, spin-polarised): 16 s (bands at 20 k-points) and 45 s (bands at 162 k-points) on 16 vCPUs.", "Together these used 1.9 vCPU-hours."]}}